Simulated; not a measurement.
{"formula": "Ga4AsP3", "space_group": "P-43m", "property": "barrier to an ion's migration", "of": {"ion": "Ga", "charge": 3, "mechanism": "interstitial", "path": "the easiest"}, "method": {"name": "r²SCAN in a supercell, on paths from nudged elastic bands in the learned potential PET-MAD", "program": "The DFT code, with UPET 0.3.1 and ASE 3.30 for the paths", "known_error": "For insulators' own interstitials we have compared only four barriers with measurements, and plain r²SCAN was 0.2 to 0.4 eV too low for F in three fluorites, and 0.06 for Ag in AgBr."}, "notes": ["The barrier is the least energy, above the lowest form of one isolated interstitial, at which the hops that were found join into an endless path. The energy to make the interstitial, its binding to other defects, and zero-point motion are left out.", "The potential's own values, the hops' lengths and the size corrections come from structures that the learned potential PET-MAD relaxed and DFT didn't. The potential was trained on r²SCAN, and has no notion of charge.", "Each energy has its own size correction, for the strain between the defect and its periodic copies, which the potential finds in a cell of 256 atoms.", "Fixed settings of the search for hops, unless a run says otherwise: BFGS relaxes the defect's forms to 0.015 eV/Å or for 150 steps, whichever comes first. A band starts with 5 to 9 images between its ends, and has springs of 1 eV/Å² and the improved tangent. FIRE moves it to 0.3 eV/Å or for 25 steps, and then, with its top image climbing and looser limits for the others, to 0.04 eV/Å or for 80 steps. A band that passes a resting place is split there. A top image that hasn't settled is then moved on its own, by BFGS. A hop is given up if its ends relax to other places, if over 0.12 eV/Å is left on its top image, or if an atom jumps over 2.2 Å between images. In a larger cell BFGS relaxes each form and saddle to 0.01 eV/Å or for 110 steps, with a saddle kept from moving along its band. Any band still running 120 minutes into the search is stopped, and so is any relaxation at 180 minutes.", "Fixed settings of DFT's correction of a hop: it takes up to 10 quasi-Newton steps, which start from the potential's force constants and move no atom over 0.2 Å. They end once the next is predicted to change the energy by under 0.02 eV, or 0.06 after the last that is allowed, and that change is added. A saddle whose first forces reach 0.15 eV/Å (rms) is also tested by a step off it, if any step is left.", "The remaining notes are on the crystal's structure and ground state.", "The gap in r²SCAN is typically 20 to 30% too narrow, by our tests."], "caution": "Some of these results are doubtful; see the notes after them.", "structure": {"cell": {"a": 5.505}, "sites": [["Ga", "4e", 0.2542, 0.2542, 0.2542], ["As", "1a", 0, 0, 0], ["P", "3c", 0, 0.5, 0.5]], "relaxed_in": "r²SCAN", "starting_structure": "an ordered model of a disordered alloy, made by putting other elements into a structure from the Materials Project or the Crystallography Open Database and relaxing it with the learned potential PET-OMat"}, "values": {"barrier_eV": 0.79, "path_crosses_the_crystal": "in all three directions", "hops_calculated_in_DFT": [{"between": "form A and form B", "length_Å": 2.39, "direction": "along ⟨111⟩", "saddle_above_the_lowest_form_eV": 0.79}], "neighbours_of_the_moving_ion": {"at_the_limiting_saddle": "2 P at 2.42 Å and 1 As at 2.51 Å", "nearest_other_atom_there": "Ga at 2.59 Å", "nearest_P_there_had_they_not_moved": "2.41 Å"}, "size_correction_in_the_barrier_eV": 0.01, "by_the_learned_potential_alone": {"barrier_eV": 0.76, "energies_along_the_limiting_hop_without_size_correction_eV": [0.0, 0.18, 0.59, 0.75, 0.55, 0.18, 0.06], "limiting_hop_bows_by_Å": 0.0}}, "ground_state": {"method": "r²SCAN", "program": "dft", "energy_above_hull_meV_per_atom": 6, "magnetic_order": "none"}, "notes_on_the_results": {"notes": ["The supercell has 64 atoms and repeats every 11.0 Å, with the crystal's lattice held. The interstitial is made by adding Ga³⁺, against a uniform background charge, so no polaron goes with it. A real interstitial may take a lower charge than that.", "As the potential relaxes it, without DFT, the interstitial can rest in several forms. Form A is at (0.25, 0.25, 0.75), with 3 P at 2.43 Å and 1 As at 2.49 Å. Form B, which is 0.16 eV higher, is at (0.00, 0.00, 0.50), with 4 P at 2.80 Å, 2 As at 2.83 Å and 4 Ga at 2.57 Å. Form C, which is 0.34 eV higher, is at (0.50, 0.50, 0.50), with 6 P at 2.81 Å and 4 Ga at 2.53 Å. Form D, which is 0.81 eV higher, is at (0.09, 0.43, 0.43), with 1 P at 2.12 Å and 1 Ga at 2.26 Å (1 atom of P has moved 1.4 Å).", "On the potential's interstitial and saddle, r²SCAN found forces of 0.28 eV/Å (rms). Relaxing them in r²SCAN moved atoms by up to 0.60 Å. That took 2 steps for the interstitial and 3 steps for the saddle.", "In the supercell the potential has 0.75 eV for the saddle that limits its own easiest path, and on the same structures, with no atom moved, a second potential, PET-OMat, has 0.88 eV.", "The search follows a limited number of forms and hops, and can miss a lower path. Of 17 candidate hops, 9 were followed to a saddle, and 6 of those proved to be several hops in a row."]}, "run_times": {"this_property": ["The learned potential PET-MAD, relaxations and nudged elastic bands for an interstitial's hops (65 atoms, at least 9 paths, minima and saddles relaxed again with 257 atoms): 43 min on 16 vCPUs (Intel Xeon).", "The learned potential PET-MAD, finite-difference Hessian to precondition DFT's steps, 2 runs (65 atoms): 42 to 45 s each on 4 vCPUs (Intel Xeon).", "r²SCAN single point, 8 runs (65 atoms, 1 k-point, charged cell): 16 to 34 s each on 4 vCPUs (AMD EPYC), summing to 3.9 min.", "Together these used 12 vCPU-hours."]}}